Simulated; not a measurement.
{"formula": "LiGaRh4O8", "space_group": "F-43m", "property": "Bader charges", "method": {"name": "r²SCAN, with Bader's analysis of the density", "program": "our DFT code", "known_error": "In our tests on over 100 crystals, our DFT code's and VASP's mean charges of an element differed by 0.01 e in the median, and by about 0.3 e at most, in perchlorates, where our DFT code's match a calculation with all the electrons."}, "notes": ["Sites are numbered by element in the order of the structure's list, and are given only where an element's atoms differ by 0.05 e or more.", "A Bader charge is not an oxidation state: in a salt it's usually smaller, and in an alloy it also counts how the atoms share the space.", "Our own script averages the atoms' charges, and gives any maximum of the density on a bond between two like atoms of a non-metal or metalloid to those atoms.", "The remaining notes are on the crystal's structure and ground state.", "In our tests on compounds of Rh, Ir, Pd, Pt or Au with oxygen or a halogen, the gap in r²SCAN was typically 30 to 50% narrower than HSE06's, which may itself be too wide."], "structure": {"cell": {"a": 8.472}, "sites": [["Li", "4a", 0, 0, 0], ["Ga", "4c", 0.25, 0.25, 0.25], ["Rh", "16e", 0.6269, 0.6269, 0.6269], ["O", "16e", 0.3792, 0.3792, 0.3792], ["O", "16e", 0.8637, 0.8637, 0.8637]], "relaxed_in": "r²SCAN", "starting_structure": "a calculated one from the Materials Cloud three-dimensional crystals database, as copied in the data set Massive Atomic Diversity"}, "values": {"mean_charges_e": {"Li": 0.9, "Ga": 1.91, "Rh": 1.36, "O": -1.03}, "charges_of_unlike_sites_e": {"O1": -1.1, "O2": -0.96}, "mean_basin_volumes_Å3": {"Li": 3.3, "Ga": 9.8, "Rh": 11.5, "O": 11.6}}, "ground_state": {"method": "r²SCAN", "program": "our DFT code", "energy_above_hull_meV_per_atom": 11, "magnetic_order": "none"}, "run_times": {"this_property": ["Our DFT code, r²SCAN single point with Bader charges (14 atoms, 7×7×7 k-mesh): 27 s on 4 vCPUs (Intel Xeon)."]}}